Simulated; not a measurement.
{"formula": "La2AuInSe5", "space_group": "Cmc2_1", "property": "electric field gradients and quadrupole couplings", "method": {"name": "r²SCAN+rVV10", "program": "dft", "known_error": "These runs use's own PAW data, which differ from the ground state's."}, "notes": ["The gradients are for atoms at rest. Vzz is the tensor's principal value of largest size. A coupling is the size of eQVzz/h, for the isotope's tabulated quadrupole moment Q (Stone, IAEA, INDC(NDS)-0833, 2021). A site's number counts its element's sites in the structure's order.", "Spin–orbit coupling is left out, which can move the gradients at and beside Au and In. In our tests it moved some heavy elements' by next to nothing, and Bi's in Bi₂Se₃ by over half.", "The remaining notes are on the crystal's structure and ground state.", "The gap in r²SCAN+rVV10 is typically 20 to 30% too narrow, by our tests."], "caution": "Some of these results are doubtful; see the notes after them.", "values": {"sites": {"La1": {"Vzz_1e21_V_per_m2": 7.84, "asymmetry": 0.07, "isotope": "139La", "quadrupole_coupling_size_MHz": 39.1, "highest_NQR_line_MHz": 8.37}, "La2": {"Vzz_1e21_V_per_m2": 5.62, "asymmetry": 0.7, "isotope": "139La", "quadrupole_coupling_size_MHz": 28.0, "highest_NQR_line_MHz": 5.68}, "Au": {"Vzz_1e21_V_per_m2": 37.3, "asymmetry": 0.32, "Vzz_axis": "at 85° to its shortest bond (to Se)", "isotope": "197Au", "quadrupole_coupling_size_MHz": 494, "highest_NQR_line_MHz": 251}, "In": {"Vzz_1e21_V_per_m2": -5.91, "asymmetry": 0.61, "isotope": "115In", "quadrupole_coupling_size_MHz": 110, "highest_NQR_line_MHz": 17.8}, "Se1": {"Vzz_1e21_V_per_m2": -19.3, "asymmetry": 0.42}, "Se2": {"Vzz_1e21_V_per_m2": 21.1, "asymmetry": 0.1}, "Se3": {"Vzz_1e21_V_per_m2": -12.7, "asymmetry": 0.9}, "Se4": {"Vzz_1e21_V_per_m2": 17.2, "asymmetry": 0.12}, "Se5": {"Vzz_1e21_V_per_m2": 5.54, "asymmetry": 0.45}}}, "structure": {"cell": {"a": 4.25, "b": 18.264, "c": 12.067}, "sites": [["La", "4a", 0, 0.1193, 0], ["La", "4a", 0, 0.1191, 0.3812], ["Au", "4a", 0, 0.2515, 0.5942], ["In", "4a", 0, 0.4105, 0.2094], ["Se", "4a", 0, 0.035, 0.614], ["Se", "4a", 0, 0.3034, 0.3505], ["Se", "4a", 0, 0.3116, 0.0287], ["Se", "4a", 0, 0.3705, 0.692], ["Se", "4a", 0, 0.4926, 0.3982]], "relaxed_in": "r²SCAN+rVV10", "starting_structure": "a calculated one from the Alexandria database"}, "ground_state": {"method": "r²SCAN+rVV10", "program": "dft", "energy_above_hull_meV_per_atom": 73, "magnetic_order": "none"}, "notes_on_the_results": {"notes": ["By Löwdin's projections in the DFT code, Au's d orbitals hold 9.70 electrons, and dxy + dx²−y² − (dxz + dyz)/2 − dz² is −0.06, with z along the axis of Vzz. These counts move charge from anions to cations, so they compare only between sites with like neighbours, and to about 0.03 electron. A positive imbalance makes Vzz more positive, but uneven p orbitals, which aren't counted, often outweigh it.", "The gradient at Au is less sure than the known error says. Those of linear gold(I) were 11 to 38% too small, and those of square-planar gold(III) up to 1.9 mm/s off, most of all where the measured one is near zero.", "Where the asymmetry is near 1, Vzz's sign and axis say little."]}, "run_times": {"this_property": ["r²SCAN+rVV10 single point with electric field gradients (18 atoms, 80 k-points): 2.7 min on 4 vCPUs (Intel Xeon).", "r²SCAN+rVV10 single point (18 atoms, 80 k-points): 30 s on 16 vCPUs (AMD EPYC).", "Together these used 19 vCPU-minutes."]}}